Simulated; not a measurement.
{"formula": "Mg6SnO8", "space_group": "Fm-3m", "property": "quasiparticle band gap", "method": {"name": "G₀W₀ from r²SCAN, without phonons or spin–orbit coupling, but for the values that name the coupling", "program": "dft", "known_error": "In our tests on 25 oxides such as SnO₂, CaO and LaAlO₃, G₀W₀ from r²SCAN missed 12 measured band gaps by 0.4 eV on average, either way, and lay 0.3 above 13 edges of absorption."}, "notes": ["For the gap with spin–orbit coupling, each band edge is moved as the coupling moves it in r²SCAN.", "Excitons absorb light below this gap: by some tens of meV in a covalent semiconductor, by up to several tenths of an eV in an oxide, and by 1 to 4 eV where molecular ions or separate groups, such as NO₂⁻ or VO₄³⁻, hold them.", "The DFT code gives the quasiparticle levels, and our own scripts extrapolate them in plane waves and k-points and interpolate them onto a denser mesh of k-points."], "caution": "Some of these results are doubtful; see the notes after them.", "values": {"band_gap_eV": 6.83, "gap_type": "direct, or nearly so", "valence_top_at": "Γ", "conduction_bottom_at": "Γ", "least_direct_gap_eV": 6.83, "numerical_error_eV": 0.08, "quasiparticle_weight_at_valence_top": 0.8, "quasiparticle_weight_at_conduction_bottom": 0.85, "gap_between_the_same_states_in_r²SCAN_eV": 4.67, "gap_between_the_same_states_with_bare_exchange_eV": 13.8, "band_gap_with_spin_orbit_eV": 6.83, "least_direct_gap_with_spin_orbit_eV": 6.83}, "structure": {"cell": {"a": 8.537}, "sites": [["Mg", "24d", 0, 0.25, 0.25], ["Sn", "4a", 0, 0, 0], ["O", "8c", 0.25, 0.25, 0.25], ["O", "24e", 0.2391, 0, 0]], "relaxed_in": "r²SCAN", "starting_structure": "a guess, made by putting other elements into a known structure and scaling its cell"}, "ground_state": {"method": "r²SCAN", "program": "dft", "energy_above_hull_meV_per_atom": 64, "band_gap_eV": 4.66, "band_gap_with_spin_orbit_eV": 4.66, "magnetic_order": "none"}, "notes_on_the_results": {"notes": ["Other k-points, in another valley or along a flat band, lie so near an edge in energy that whether the gap is direct is too close to tell. Taken at face value, the valence band is about as high at X as at Γ.", "On 27 k-points, with the screening and the empty bands cut off at 100 eV, G₀W₀'s gap is an unconverged 6.36 eV. Extrapolating the mesh, from 16 and 27 points, changes that by +0.01 eV. Extrapolating the basis, by runs with harder PAW files and cutoffs of up to 260 eV on a coarser mesh, and by a remainder that is fitted to higher cutoffs in small cells, changes it by +0.47 eV. The numerical error is about ±0.08 eV, mostly from the basis.", "Spin–orbit coupling changes r²SCAN's gap by under 0.02 eV."]}, "run_times": {"this_property": ["G₀W₀@r²SCAN quasiparticle energies with their ground state, 6 runs (15 atoms): from 7 s (4 k-points, 414 bands, 100 eV screening cutoff) to 34 s (4 k-points, 1,546 bands, 260 eV screening cutoff) on 4 vCPUs (AMD EPYC), summing to 92 s.", "r²SCAN single point with band energies (15 atoms, 4×4×4 k-mesh, bands at 4 k-points): 6 s on 4 vCPUs (AMD EPYC).", "r²SCAN+SOC single point with band energies (15 atoms, 4×4×4 k-mesh, with a search for the band edges over many further k-points): 7 s on 16 vCPUs (AMD EPYC).", "Together these used 8.4 vCPU-minutes."]}}